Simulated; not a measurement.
{"material": "amorphous SiO₂/largely crystalline HfO₂ with an oxide layer of 75% Sr and 25% Mg", "family": "dipole layers between amorphous silica and largely crystalline hafnia", "design": {"dopant": "Mg", "codopant": "Sr", "share": 75}, "added_cations_1e14_per_cm2": {"Mg": 1.81, "Sr": 5.44}, "method": "Learned potentials made this structure. NEP89 quenched the two films, and PET-MAD relaxed them, and then, with every mass set to 25 u, melted the middle of the stack at 5000 K, held it at 3200 K for 4.5 ps, cooled it to 1400 K in 9 ps and then to 100 K, and relaxed it. r²SCAN at 500 eV (PAW, Γ point, dipole correction) then relaxed it for up to 12 steps, towards 0.12 eV/Å. Atoms tagged 0 stayed where the potentials put them, and those tagged 2 moved as one body. The undoped stacks' and crystalline oxides' values were calculated beforehand in the DFT code, with the same PAW files. A threshold shift is the vacuum step of a blank, which is the same stack with a layer of HfO₂, less this stack's.", "check_against_measurements": "This method missed its check: for six elements, differences between mean shifts were 0.32 V off, where 0.25 was allowed and predicting no change gives 0.44. That supports a large change's direction, and not its size. The other quantities are unchecked. Measured with Sr alone, in other stacks: the most negative of five caps of unknown dose (Kirsch et al., Applied Physics Letters, 2008), whose shifts were 0.25 to 0.6 V in size (Sivasubramani et al., VLSI Symposium 2007).", "limits": "There is no silicon channel, gate metal or fixed charge, and the layer was put at the interface by hand. The potentials have no explicit long-range electrostatics. PET-MAD's energies favour large dipoles more than r²SCAN's do, so it probably exaggerates differences between layers. The slab's free faces can set its gap. The melt's height is fixed by an assumed volume for each oxide, which the added thickness mostly repeats.", "note": "This is one small glass. Its step scatters from glass to glass by 0.6 to 1.2 V, depending on the layer, so only the mean of many is a prediction. A state's shares are as the DFT code divides it among the atoms, and another division would give other shares.", "zero_of_the_shifts": "The blank only adds HfO₂ to HfO₂, which should shift nothing, yet its vacuum step lies 0.26 ± 0.05 V from that of the stack with no layer, for an unknown cause. So the zero of these shifts is unsure by about that much, and those from the blank were mostly more negative than the measured ones.", "threshold_shift_of_all_cells_V": {"mean": -1.016, "standard_error": 0.078, "cells": 127, "mean_from_the_stack_with_no_layer": -0.744}, "r2SCAN": {"vacuum_step_hafnia_less_silica_eV": -0.529, "slab_gap_eV": 4.427, "highest_filled_state_shares": {"O": 0.93, "Si": 0.0, "Hf": 0.04, "Mg": 0.0, "Sr": 0.02}, "lowest_empty_state_shares": {"O": 0.66, "Si": 0.23, "Hf": 0.03, "Mg": 0.01, "Sr": 0.08}, "threshold_shift_V": -1.474, "largest_force_left_eV_per_angstrom": 0.101, "dopants": {"Mg": {"effective_coordination_number": 4.15, "oxygen_bond_angstrom": 2.01, "share_of_its_oxygens_on_Si": 0.57, "share_of_its_oxygens_on_Hf": 0.57}, "Sr": {"effective_coordination_number": 5.25, "oxygen_bond_angstrom": 2.52, "share_of_its_oxygens_on_Si": 0.68, "share_of_its_oxygens_on_Hf": 0.41}}, "Si_O_Si_bridges": 41, "oxygens_on_one_Si": 14, "O_O_bonds": 0}, "structure_from_the_learned_potentials": {"cell_angstrom": [10.5, 10.5, 29.0], "elements": "O O Si O Si Si Si O O O O Si O O O O O O O Si O Si O Si O Si Si O O Si O Si O O O O O Si O O Si O Si Si O O Si O O O O Si Si O O O Si O Si O O O O O O O O Si O Si Si O Hf O O Hf O Hf O O Hf O Hf O O O O O Hf Hf O O Hf O O O O Hf O O Hf O O O O O O O Hf Hf O O O O Hf O Hf O Hf Hf O O Hf Hf Hf O O Hf O O Hf O Hf O O O O Hf O Hf O O O O Mg O O O Mg O O Sr Sr Sr Sr Sr O O O Sr", "tags": "0111000110110110100101010110110110111100010001011111101100011000100111012211111112222121122112112121121111221221212222211222112122222111221121211111111111111111", "positions_angstrom": [[1.367, 3.552, 9.113], [0.945, 4.843, 11.541], [7.084, 4.596, 9.561], [1.179, 5.891, 13.927], [2.68, 0.043, 7.318], [1.785, 3.06, 7.617], [7.221, 2.867, 6.002], [4.587, 9.165, 13.19], [7.836, 1.245, 11.11], [1.906, 1.447, 7.55], [8.944, 9.391, 11.016], [4.241, 7.871, 12.226], [5.672, 4.278, 8.705], [0.67, 8.463, 13.355], [2.836, 7.22, 12.577], [3.459, 10.0, 8.664], [2.39, 2.656, 11.492], [0.466, 3.497, 6.692], [2.461, 7.602, 8.644], [10.21, 8.54, 16.865], [6.526, 1.433, 5.601], [1.796, 7.376, 13.773], [8.234, 2.994, 7.354], [7.565, 10.188, 10.615], [9.153, 5.465, 6.624], [6.318, 5.612, 15.33], [8.96, 2.145, 10.3], [6.089, 9.77, 6.835], [9.734, 0.924, 9.53], [5.393, 0.044, 12.7], [8.081, 5.749, 8.942], [10.306, 10.181, 10.466], [8.062, 3.319, 9.742], [5.876, 3.805, 6.215], [3.566, 2.674, 14.058], [0.763, 0.016, 11.71], [4.876, 5.367, 16.134], [1.171, 3.434, 10.761], [10.291, 7.312, 7.937], [7.688, 7.738, 7.412], [4.943, 3.433, 7.525], [10.438, 3.622, 13.901], [8.811, 6.591, 7.745], [9.366, 3.856, 6.472], [3.839, 0.305, 6.17], [4.502, 1.216, 12.027], [5.399, 0.698, 6.567], [3.979, 8.471, 10.763], [6.725, 5.004, 11.089], [6.677, 7.09, 14.856], [1.734, 0.259, 14.276], [0.138, 4.96, 12.975], [5.703, 5.062, 12.354], [5.242, 8.067, 8.625], [5.298, 6.655, 12.33], [2.562, 7.743, 15.146], [3.756, 8.474, 9.196], [8.5, 3.417, 5.082], [6.584, 8.789, 8.002], [4.566, 3.966, 11.999], [9.308, 5.833, 13.009], [1.533, 9.385, 7.021], [3.312, 3.668, 7.315], [7.314, 9.8, 9.051], [6.374, 9.751, 11.597], [0.505, 9.265, 9.414], [5.182, 1.82, 7.757], [0.596, 10.142, 13.334], [6.253, 0.615, 13.921], [3.729, 2.623, 12.464], [1.046, 8.33, 8.2], [10.208, 2.749, 11.121], [8.142, 9.626, 22.383], [4.644, 0.562, 23.911], [7.545, 4.966, 16.249], [1.152, 0.2, 18.585], [1.002, 9.412, 20.186], [4.668, 5.394, 18.616], [8.109, 1.659, 19.792], [4.73, 9.328, 20.2], [9.881, 2.807, 19.715], [9.889, 5.494, 22.102], [1.137, 4.375, 22.387], [2.892, 0.238, 22.099], [2.89, 5.486, 22.093], [9.454, 9.305, 18.148], [9.892, 0.243, 22.091], [6.23, 4.004, 18.323], [1.255, 5.364, 18.436], [6.392, 6.962, 23.484], [1.14, 0.56, 23.912], [2.87, 9.358, 18.423], [4.556, 0.085, 18.478], [1.137, 3.002, 23.862], [1.095, 1.627, 20.086], [3.012, 6.611, 18.075], [4.636, 3.004, 23.866], [7.867, 5.202, 18.429], [2.889, 2.96, 21.905], [6.438, 9.412, 18.204], [6.27, 2.653, 19.828], [8.139, 5.814, 23.918], [2.728, 1.394, 18.1], [1.454, 4.942, 16.468], [8.324, 6.771, 19.678], [10.017, 1.43, 18.119], [9.89, 8.217, 21.905], [6.39, 8.215, 21.901], [6.468, 8.054, 19.743], [9.891, 6.964, 23.49], [4.641, 5.812, 23.907], [4.646, 6.823, 20.055], [9.892, 2.967, 21.904], [8.066, 4.114, 20.199], [2.892, 6.959, 23.48], [2.891, 8.211, 21.896], [9.892, 1.71, 23.485], [6.392, 0.243, 22.094], [6.392, 1.708, 23.489], [2.844, 2.712, 19.803], [6.133, 1.43, 18.157], [8.142, 0.56, 23.911], [1.141, 9.625, 22.383], [2.891, 1.709, 23.49], [9.878, 8.02, 19.812], [4.655, 4.108, 20.292], [8.14, 8.256, 23.857], [2.922, 7.916, 19.787], [4.64, 8.254, 23.855], [8.143, 3.002, 23.859], [4.64, 4.371, 22.386], [6.392, 5.49, 22.095], [8.141, 4.377, 22.389], [1.105, 4.124, 20.16], [2.999, 4.109, 18.371], [8.146, 9.276, 20.299], [1.143, 8.254, 23.856], [4.642, 9.625, 22.383], [4.508, 1.539, 20.022], [8.036, 0.434, 18.14], [1.143, 5.813, 23.913], [9.801, 4.402, 18.235], [6.386, 2.964, 21.908], [6.341, 6.605, 18.228], [2.669, 9.671, 15.712], [6.258, 4.692, 13.87], [7.827, 0.847, 16.254], [4.379, 10.46, 16.403], [3.015, 6.092, 16.106], [1.153, 6.843, 19.964], [0.927, 9.609, 16.708], [9.786, 5.648, 15.639], [8.449, 1.854, 14.064], [8.56, 8.037, 13.282], [5.422, 2.171, 15.832], [1.624, 2.639, 15.39], [9.569, 10.438, 13.685], [9.304, 8.131, 15.636], [0.031, 7.138, 17.711], [6.396, 9.251, 15.714]]}, "structure_after_r2SCAN": {"cell_angstrom": [10.5, 10.5, 29.0], "elements": "O O Si O Si Si Si O O O O Si O O O O O O O Si O Si O Si O Si Si O O Si O Si O O O O O Si O O Si O Si Si O O Si O O O O Si Si O O O Si O Si O O O O O O O O Si O Si Si O Hf O O Hf O Hf O O Hf O Hf O O O O O Hf Hf O O Hf O O O O Hf O O Hf O O O O O O O Hf Hf O O O O Hf O Hf O Hf Hf O O Hf Hf Hf O O Hf O O Hf O Hf O O O O Hf O Hf O O O O Mg O O O Mg O O Sr Sr Sr Sr Sr O O O Sr", "tags": "0111000110110110100101010110110110111100010001011111101100011000100111012211111112222121122112112121121111221221212222211222112122222111221121211111111111111111", "positions_angstrom": [[1.367, 3.552, 9.113], [0.793, 4.862, 11.489], [7.053, 4.619, 9.572], [0.896, 5.959, 13.85], [2.68, 0.043, 7.318], [1.785, 3.06, 7.617], [7.221, 2.867, 6.002], [4.473, 9.131, 13.149], [7.747, 1.239, 11.083], [1.906, 1.447, 7.55], [8.87, 9.364, 10.959], [4.031, 7.855, 12.21], [5.672, 4.278, 8.705], [0.341, 8.52, 13.262], [2.574, 7.336, 12.55], [3.459, 10.0, 8.664], [2.22, 2.622, 11.461], [0.466, 3.497, 6.692], [2.461, 7.602, 8.644], [9.578, 8.543, 16.722], [6.526, 1.433, 5.601], [1.476, 7.463, 13.702], [8.234, 2.994, 7.354], [7.497, 10.189, 10.612], [9.153, 5.465, 6.624], [5.787, 5.63, 15.213], [8.866, 2.126, 10.264], [6.089, 9.77, 6.835], [9.626, 0.908, 9.47], [5.227, 0.02, 12.613], [8.081, 5.749, 8.942], [10.217, 10.179, 10.411], [7.968, 3.31, 9.731], [5.876, 3.805, 6.215], [3.392, 2.67, 13.94], [0.588, 0.084, 11.689], [4.315, 5.378, 15.939], [1.054, 3.449, 10.733], [10.291, 7.312, 7.937], [7.688, 7.738, 7.412], [4.943, 3.433, 7.525], [10.136, 3.682, 13.793], [8.811, 6.591, 7.745], [9.366, 3.856, 6.472], [3.839, 0.305, 6.17], [4.307, 1.141, 11.898], [5.399, 0.698, 6.567], [3.883, 8.507, 10.758], [6.631, 5.029, 11.079], [6.149, 7.095, 14.717], [1.336, 0.328, 14.287], [-0.106, 5.011, 12.874], [5.486, 5.012, 12.244], [5.242, 8.067, 8.625], [4.999, 6.571, 12.19], [2.168, 7.84, 15.103], [3.756, 8.474, 9.196], [8.5, 3.417, 5.082], [6.584, 8.789, 8.002], [4.447, 3.856, 11.801], [9.067, 5.889, 12.82], [1.533, 9.385, 7.021], [3.312, 3.668, 7.315], [7.314, 9.8, 9.051], [6.284, 9.738, 11.564], [0.505, 9.265, 9.414], [5.182, 1.82, 7.757], [0.268, 10.196, 13.28], [6.008, 0.646, 13.845], [3.581, 2.567, 12.36], [1.046, 8.33, 8.2], [10.109, 2.751, 11.048], [7.465, 9.658, 22.228], [3.967, 0.594, 23.755], [6.994, 4.998, 16.161], [0.518, 0.249, 18.446], [0.359, 9.433, 20.008], [4.028, 5.417, 18.494], [7.469, 1.7, 19.723], [4.042, 9.357, 20.047], [9.234, 2.826, 19.587], [9.212, 5.526, 21.947], [0.46, 4.407, 22.232], [2.215, 0.27, 21.944], [2.213, 5.518, 21.937], [8.746, 9.245, 17.977], [9.215, 0.276, 21.936], [5.591, 4.024, 18.159], [0.612, 5.384, 18.292], [5.715, 6.994, 23.329], [0.463, 0.592, 23.756], [2.243, 9.381, 18.198], [3.937, 0.129, 18.346], [0.46, 3.034, 23.706], [0.461, 1.653, 19.957], [2.386, 6.637, 17.939], [3.96, 3.036, 23.71], [7.238, 5.232, 18.299], [2.212, 2.992, 21.75], [5.764, 9.411, 18.077], [5.629, 2.697, 19.695], [7.462, 5.846, 23.762], [2.071, 1.435, 17.934], [0.863, 4.969, 16.337], [7.674, 6.809, 19.542], [9.35, 1.407, 18.049], [9.213, 8.249, 21.749], [5.714, 8.247, 21.746], [5.805, 8.068, 19.601], [9.214, 6.996, 23.334], [3.964, 5.845, 23.751], [3.984, 6.854, 19.923], [9.215, 3.0, 21.748], [7.397, 4.152, 20.053], [2.215, 6.991, 23.325], [2.214, 8.244, 21.741], [9.215, 1.742, 23.33], [5.716, 0.275, 21.938], [5.715, 1.74, 23.334], [2.195, 2.747, 19.653], [5.542, 1.433, 18.081], [7.465, 0.593, 23.756], [0.464, 9.658, 22.228], [2.214, 1.741, 23.334], [9.233, 8.032, 19.665], [4.0, 4.14, 20.14], [7.463, 8.288, 23.702], [2.269, 7.963, 19.617], [3.963, 8.286, 23.699], [7.466, 3.034, 23.704], [3.963, 4.403, 22.231], [5.715, 5.522, 21.94], [7.464, 4.41, 22.234], [0.458, 4.151, 20.01], [2.367, 4.131, 18.209], [7.481, 9.339, 20.122], [0.466, 8.286, 23.7], [3.965, 9.657, 22.228], [3.848, 1.58, 19.871], [7.404, 0.408, 18.127], [0.466, 5.845, 23.758], [9.168, 4.408, 18.093], [5.709, 2.996, 21.753], [5.693, 6.621, 18.097], [2.121, 9.713, 15.794], [5.912, 4.664, 13.794], [7.282, 0.846, 16.229], [3.855, 10.565, 16.285], [2.44, 6.106, 15.982], [0.505, 6.868, 19.811], [0.257, 9.648, 16.583], [9.238, 5.621, 15.452], [8.153, 1.847, 14.127], [8.181, 8.059, 13.131], [5.1, 2.204, 15.764], [1.397, 2.718, 15.26], [9.221, 10.468, 13.543], [8.74, 8.121, 15.45], [-0.584, 7.139, 17.548], [5.837, 9.248, 15.61]]}, "run_times": ["melt and quench of 2 cells with the learned potential PET-MAD, 64 runs (160 atoms): 2,063 to 6,401 s each on 4 vCPUs (AMD EPYC, Intel Xeon).", "r²SCAN relaxation, 127 runs (160 atoms): 87 to 799 s each on 16 vCPUs (AMD EPYC, Intel Xeon).", "HSE06 single point, 4 runs (160 atoms): 402 to 529 s each on 16 vCPUs (AMD EPYC)."]}